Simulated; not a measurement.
{"formula": "Cu0.467Pd0.533RhO2", "space_group": "R-3m", "property": "random alloy", "of": {"alloy": "Cu1-xPdxRhO2", "x": 0.533}, "method": {"name": "r²SCAN on a special quasirandom cell of 60 atoms, at 0 K and without the entropy of mixing", "program": "The DFT code, and icet 4.0 for the arrangement", "known_error": "We have no test on such alloys, and in our tests on eight alloys of two metals, the mixing energy missed the measured or fitted one by 17 meV per atom on average, and by 48 in Cu–Au."}, "notes": ["Cu and Pd differ by an odd number of valence electrons. The cell has no spin and no defect to compensate that, where a real alloy may trap or compensate its carriers.", "The cell has only 15 shared sites, so it is a rough stand-in for a random alloy.", "The distances are means over each shared site's 2 nearest atoms.", "The formation energy is relative to fcc Pd (ferromagnetic in r²SCAN, unlike the real metal; the moments lower that metal by about 10 meV per Pd atom), fcc Cu, fcc Rh and O₂ molecules.", "r²SCAN binds monovalent Cu in oxides too weakly against divalent Cu and the metal, by about 0.1 eV for each Cu atom in our test against measurement. So it makes Cu₂O unstable against CuO and Cu, though the real one is stable."], "values": {"mixing_energy_meV_per_atom": 18.5, "interaction_parameter_eV_per_shared_site": 0.297, "formation_energy_eV_per_atom": -0.748, "density_g_per_cm3": 7.72, "volume_Å3_per_atom": 11.91, "volume_above_vegards_law_percent": 0.2, "mean_nearest_neighbour_distances_Å": {"Cu–O": 1.86, "Pd–O": 1.98}}, "structure": {"cell": {"a": 3.06, "c": 17.618}, "sites": [[{"Cu": 0.467, "Pd": 0.533}, "3a", 0, 0, 0], ["Rh", "3b", 0, 0, 0.5], ["O", "6c", 0, 0, 0.1092]], "relaxed_in": "r²SCAN", "starting_structure": "one between the relaxed CuRhO2 and PdRhO2, both begun in the structure of CuRhO2, which is a measured one from the Crystallography Open Database"}, "ground_state": {"method": "r²SCAN", "program": "dft", "energy_above_hull_meV_per_atom": 18}, "notes_on_the_results": {"notes": ["The cell has no gap in r²SCAN, so HSE06 wasn't run.", "The mixing energy takes the end members on the cell's own k-points, and would be 18.1 meV per atom with them on their usual meshes. In our tests on small cells of metals, the k-points left errors of up to 4 meV per atom in the mixing energy.", "Neither end member was found to have moments, and the cell was calculated without spin. Another cell, which was started with parallel spins on Pd, gave a mixing energy of 18.5 meV per atom, at x = 0.533.", "The structure is the supercell's average, in CuRhO2's symmetry, and the atoms lie up to 0.18 Å from its sites. A learned potential took the relaxation's first steps, and DFT finished it."]}, "run_times": {"this_property": ["r²SCAN single point, 5 runs: from 4 s (4 atoms, 196 k-points, light settings) to 7 s (8 atoms, 100 k-points, spin-polarised, light settings) on 4 vCPUs (AMD EPYC), summing to 28 s.", "r²SCAN relaxation (4 atoms, 256 k-points, 5 steps): 7 s on 4 vCPUs (AMD EPYC).", "r²SCAN single point with band energies, 3 runs (4 atoms, 256 k-points): from 4 s (bands at 24 k-points) to 7 s (bands at 152 k-points) on 4 vCPUs (AMD EPYC), summing to 17 s.", "The learned potential PET-MAD, first guess at the structure, which DFT may not use (4 atoms): 19 s on 4 vCPUs (AMD EPYC).", "r²SCAN single point, 8 runs: from 5 s (4 atoms, 256 k-points, spin-polarised) to 10 s (8 atoms, 200 k-points, spin-polarised, light settings) on 4 vCPUs (AMD EPYC), summing to 58 s.", "r²SCAN single point, 4 runs: from 14 s (4 atoms, 2,250 k-points) to 3.2 min (60 atoms, 150 k-points) on 16 vCPUs (AMD EPYC), summing to 6.7 min.", "r²SCAN relaxation (4 atoms, 800 k-points, 5 steps): 8 s on 4 vCPUs (AMD EPYC).", "r²SCAN relaxation, 4 runs (4 steps): from 11 s (4 atoms, 5,324 k-points) to 7.1 min (60 atoms, 4×4×4 k-mesh, spin-polarised) on 16 vCPUs (AMD EPYC), summing to 17 min.", "r²SCAN single point with band energies (4 atoms, 1,323 k-points, bands at 438 k-points): 15 s on 4 vCPUs (AMD EPYC).", "The learned potential PET-OMat, relaxations of the shaken end members, with the choice of their supercell (60 atoms): 30 s on 4 vCPUs (AMD EPYC).", "icet and the learned potential PET-OMat, search for a special quasirandom structure, and its relaxation to start DFT from (60 atoms): 25 s on 4 vCPUs (AMD EPYC).", "Together these used 6.5 vCPU-hours.", "Its runs, timed or not, include those on its pure end members."]}}